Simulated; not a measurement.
{"formula": "Ca2Ag3Sn4", "space_group": "Fmmm", "property": "relaxed structure and formation energy", "method": {"name": "r²SCAN", "program": "dft", "known_error": "On alloys and other crystals with few anions or none in our tests, it missed measured formation enthalpies by 0.05 eV per atom and volumes by 1.5% on average. Its competing phases and elements may have used any of our builds. Put on one zero, their energies agreed within 0.13 meV per atom in nine of ten, but about one magnetic run in fifty ended in another state."}, "notes": ["A learned potential took the relaxation's first steps, and DFT finished it. No distortion of lower symmetry was looked for, except any that an order of spins or orbitals brings, so the crystal may be unstable against one.", "The values with spin–orbit coupling rest on a further run, with no atom moved. All the others leave it out.", "The hull is built from a list of measured and predicted phases of these elements, in the same method. Most of those were relaxed by a learned potential and then loosely by DFT, which in a few left the potential's cell as it was.", "In our tests the cohesive energies of 22 transition metals missed by 0.4 eV per atom on average, and a compound carries its elements' errors in proportion.", "The states at the Fermi level are averaged over about 0.1 eV.", "A label such as Ag1 counts that element's sites, in the structure's order.", "The formation energy is relative to fcc Ca, fcc Ag and grey Sn.", "Our list of phases has no other structure of this formula, so none was compared.", "r²SCAN puts grey tin, the reference for Sn, about 0.1 eV per atom too far below white tin, the metal (against the real difference in Mehl et al., arXiv:2010.07168). So a metal's formation energy can be about 0.1 eV too high for each Sn atom, as our fit to measured intermetallics also finds, with a wide scatter. That changes its energy above the hull only where elemental Sn is a competing phase."], "structure": {"cell": {"a": 5.841, "b": 10.625, "c": 14.074}, "sites": [["Ca", "8i", 0, 0, 0.3617], ["Ag", "4a", 0, 0, 0], ["Ag", "8e", 0.25, 0.25, 0], ["Sn", "16m", 0, 0.1633, 0.1627]], "relaxed_in": "r²SCAN", "before_relaxation": {"source": "a calculated one from the Alexandria database", "space_group": "Fmmm", "cell": {"a": 5.843, "b": 10.664, "c": 14.288}, "sites": [["Ca", "8i", 0, 0, 0.3641], ["Ag", "4a", 0, 0, 0], ["Ag", "8e", 0.25, 0.25, 0], ["Sn", "16m", 0, 0.1612, 0.1644]]}}, "values": {"formation_energy_eV_per_atom": -0.247, "energy_above_hull_meV_per_atom": 130, "cohesive_energy_eV_per_atom": 3.12, "band_gap_eV": 0.0, "states_at_fermi_level_per_eV_per_atom": 0.39, "unenhanced_sommerfeld_coefficient_mJ_per_K2_per_mol_of_atoms": 0.92, "density_g_per_cm3": 6.68, "volume_Å3_per_atom": 24.26, "magnetic_order": "none", "formation_energy_with_spin_orbit_eV_per_atom": -0.246, "band_gap_with_spin_orbit_eV": 0.0, "states_at_fermi_level_with_spin_orbit_per_eV_per_atom": 0.39, "dimensions_of_bonding": 3, "is_polar": false, "nearest_neighbours_Å": {"Ag–Sn": 2.87, "Ca–Sn": 3.29}, "neighbours": {"Ca": "8 Sn (2 at 3.29, 4 at 3.41 and 2 at 3.59 Å), 6 Ag (2 at 3.51 and 4 at 3.60 Å) and 1 Ca at 3.89 Å", "Ag1": "4 Sn at 2.87 Å, 4 Ag at 3.03 Å and 4 Ca at 3.51 Å", "Ag2": "4 Sn at 2.87 Å, 4 Ag (2 at 2.92 and 2 at 3.03 Å) and 4 Ca at 3.60 Å", "Sn": "3 Ag at 2.87 Å, 4 Sn (1 at 3.07, 2 at 3.45 and 1 at 3.47 Å) and 4 Ca (1 at 3.29, 2 at 3.41 and 1 at 3.59 Å)"}, "lowest_mixture_of_other_formulas": [{"formula": "CaAgSn", "space_group": "Imm2", "share_of_atoms": 0.667, "formation_energy_eV_per_atom": -0.566, "structure_is_by_analogy": true}, {"formula": "Sn", "share_of_atoms": 0.222}, {"formula": "Ag", "share_of_atoms": 0.111}], "energy_above_that_mixture_meV_per_atom": 130}, "notes_on_the_results": {"notes": ["No lower state came from starting with parallel or opposed spins."]}, "run_times": {"relaxation_and_ground_state": ["The learned potential PET-MAD, first guess at the structure, which DFT may not use (9 atoms): 14 s on 4 vCPUs (Intel Xeon).", "r²SCAN single point, 7 runs (9 atoms): from 8 s (160 k-points, light settings) to 20 s (160 k-points, spin-polarised, light settings) on 4 vCPUs, summing to 1.7 min.", "r²SCAN single point, 4 runs (18 atoms, 80 k-points, spin-polarised, light settings): 13 to 16 s each on 16 vCPUs (AMD EPYC), summing to 59 s.", "r²SCAN relaxation, 2 runs (9 atoms, 5 steps): 10 s (240 k-points) and 16 s (480 k-points) on 16 vCPUs (AMD EPYC).", "r²SCAN single point with band energies (9 atoms, 240 k-points, bands at 195 k-points): 18 s on 16 vCPUs (AMD EPYC).", "r²SCAN single point with density of states (9 atoms, 5×5×5 k-mesh, 10×10×10 k-mesh for the density of states): 8 s on 16 vCPUs (AMD EPYC).", "r²SCAN+SOC single point with density of states (9 atoms, 5×5×5 k-mesh, 10×10×10 k-mesh for the density of states): 42 s on 16 vCPUs (AMD EPYC).", "Together these used 49 vCPU-minutes."]}}